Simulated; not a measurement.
{"formula": "Au2AgGa", "space_group": "P4/mmm", "property": "Bader charges", "method": {"name": "r²SCAN, with Bader's analysis of the density", "program": "our DFT code", "known_error": "In our tests on over 100 crystals, our DFT code's and VASP's mean charges of an element differed by 0.01 e in the median, and by about 0.3 e at most, in perchlorates, where our DFT code's match a calculation with all the electrons."}, "notes": ["A Bader charge is not an oxidation state: in a salt it's usually smaller, and in an alloy it also counts how the atoms share the space.", "Our own script averages the atoms' charges, and gives any maximum of the density on a bond between two like atoms of a non-metal or metalloid to those atoms.", "Electrons between the atoms, as in an electride, count as an atom's unless the density has a maximum there.", "The values leave out spin–orbit coupling."], "values": {"mean_charges_e": {"Au": -0.46, "Ag": 0.21, "Ga": 0.71}, "mean_basin_volumes_Å3": {"Au": 19.9, "Ag": 16.4, "Ga": 12.2}}, "structure": {"cell": {"a": 3.142, "c": 6.915}, "sites": [["Au", "2g", 0, 0, 0.2702], ["Ag", "1c", 0.5, 0.5, 0], ["Ga", "1d", 0.5, 0.5, 0.5]], "relaxed_in": "r²SCAN", "starting_structure": "a calculated one from the Alexandria database"}, "ground_state": {"method": "r²SCAN", "program": "our DFT code", "energy_above_hull_meV_per_atom": 87, "magnetic_order": "none"}, "run_times": {"this_property": ["Our DFT code, r²SCAN single point with Bader charges (4 atoms, 3,072 k-points): 19 s on 4 vCPUs (Intel Xeon)."]}}